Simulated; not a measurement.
{"formula": "ZnFe2O4", "space_group": "Fd-3m", "property": "the optical frequencies, with the atoms that move in each", "method": {"name": "lattice dynamics at Γ, starting from the crystal as relaxed in rVV10", "program": "VASP 6.6.1", "run_in": "rVV10", "as_run": ["VASP calculated the vibrations at Γ from displacements in rVV10, for the relaxed crystal, in its magnetic order and averaged over that order's domains."], "in_general": "The harmonic frequencies at the zone centre of the primitive cell are calculated in the ground state's own method and magnetic order, for a metal or an insulator. They leave out the longitudinal shift, anharmonicity and the rest of the zone, so they can't show that a crystal is stable. Against 15 or more crystals' measurements, r²SCAN's and HSE06's highest frequency was typically 2 or 3% off, more if soft. Our DFT code gives the force constants, or VASP the forces on displaced atoms, from which our own scripts take them. The scripts impose the crystal's symmetry and the acoustic sum rule, and find the modes.", "caveats": ["The ground state's runs didn't search the filling of the open d or f shell, so a state of lower energy, perhaps with a gap, may have been missed."]}, "notes": ["VASP calculated the vibrations at Γ from displacements in rVV10, for the relaxed crystal, in its magnetic order and averaged over that order's domains."], "structure": {"origin_choice": 2, "cell": {"a": 8.233}, "sites": [["Zn", "8a", 0.125, 0.125, 0.125], ["Fe", "16d", 0.5, 0.5, 0.5], ["O", "32e", 0.2632, 0.2632, 0.2632]], "relaxed_in": "rVV10", "starting_structure": "a measured one from the Crystallography Open Database"}, "values": {"lowest_optical_vibration_at_Γ_in_cm⁻¹": 126, "highest_vibration_at_Γ_without_the_longitudinal_shift_in_cm⁻¹": 670}, "notes_on_the_results": {"notes": ["Optical vibrations at Γ in cm⁻¹, each with the element that has the largest share of its kinetic energy: 126 (×3, 44% Fe), 174 (×3, 95% Zn), 218 (×3, 78% Fe), 270 (×2, 94% Fe), 280 (×3, 100% O), 288 (×3, 58% Fe), 391 (95% Fe), 417 (×2, 100% O), 432 (×3, 98% O), 452 (×3, 78% O), 474 (×2, 94% O), 509 (×3, 62% O), 572 (×3, 96% O), 621 (×3, 85% O), 640 (95% O), 670 (100% O).", "Each element's frequency in cm⁻¹, if one of its atoms moved in every primitive cell, all in step, with the other atoms held, as a root mean square over sites and directions: Zn 206, Fe 315 and O 473. The root mean square of all the frequencies at Γ, with the three acoustic ones as zero, is 403 cm⁻¹."]}, "run_times": {"this_calculation": ["VASP, rVV10 forces in one displaced cell for Γ phonons, 14 runs (14 atoms, 9×9×9 k-mesh, spin-polarised): 30 min to 2.5 h each on 16 vCPUs, summing to 14 h."]}}